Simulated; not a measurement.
{"formula": "CsCe2US8", "space_group": "P-1", "property": "Bader charges", "method": {"name": "r²SCAN+rVV10, with Bader's analysis of the density", "program": "our DFT code", "known_error": "In our tests on over 100 crystals, our DFT code's and VASP's mean charges of an element differed by 0.01 e in the median, and by about 0.3 e at most, in perchlorates, where our DFT code's match a calculation with all the electrons."}, "notes": ["Sites are numbered by element in the order of the structure's list, and are given only where an element's atoms differ by 0.05 e or more.", "A Bader charge is not an oxidation state: in a salt it's usually smaller, and in an alloy it also counts how the atoms share the space.", "Our own script averages the atoms' charges, and gives any maximum of the density on a bond between two like atoms of a non-metal or metalloid to those atoms.", "The values leave out spin–orbit coupling.", "The remaining notes are on the crystal's structure and ground state.", "r²SCAN leaves the 4f electron of trivalent Ce at the Fermi level, which can make an insulator a metal. A partly filled 4f shell has several states in r²SCAN, and a calculation can end in one that is up to 0.1 eV per atom above the lowest.", "A partly filled 5f shell has several states in r²SCAN, and a calculation can end in one that is up to 0.1 eV per atom above the lowest, with another gap and another ranking of the magnetic orders.", "The ground state's moments on uranium are the spins alone, without the orbital moments that spin–orbit coupling brings. The real moments on uranium, and their order, may be quite different, or they may vanish.", "r²SCAN puts the filled 5f levels of uranium too high and the empty ones too low, so the real gap may be much wider than r²SCAN's.", "The ground state's two gaps alone don't show whether spin–orbit coupling has inverted the bands.", "With spin–orbit coupling a gap in r²SCAN+rVV10 is usually too narrow, unless the bands are inverted, so it needn't be nearer the real one than the gap without.", "r²SCAN+rVV10 can choose the wrong magnetic order, or give one to a crystal that really has none."], "caution": "The crystal's structure or ground state is in some doubt; see the notes after the results.", "structure": {"cell": {"a": 6.373, "b": 6.917, "c": 8.44, "alpha": 87.77, "beta": 69.87, "gamma": 78.2}, "sites": [["Cs", "1a", 0, 0, 0], ["Ce", "2i", 0.3347, 0.4368, 0.3304], ["U", "1b", 0, 0, 0.5], ["S", "2i", 0.0721, 0.2988, 0.6368], ["S", "2i", 0.303, 0.7206, 0.5724], ["S", "2i", 0.3278, 0.0718, 0.2422], ["S", "2i", 0.3467, 0.5097, 0.9806]], "relaxed_in": "r²SCAN+rVV10", "starting_structure": "a calculated one from the Alexandria database"}, "values": {"mean_charges_e": {"Cs": 0.83, "Ce": 1.96, "U": 2.14, "S": -0.86}, "charges_of_unlike_sites_e": {"S1": -0.99, "S2": -1.01, "S3": -0.94, "S4": -0.51}, "mean_basin_volumes_Å3": {"Cs": 37.5, "Ce": 18.9, "U": 18.2, "S": 31.0}}, "ground_state": {"method": "r²SCAN+rVV10", "program": "our DFT code", "energy_above_hull_meV_per_atom": 121, "magnetic_order": "antiferromagnetic", "kind_of_order_is_decided_in_this_method": false}, "notes_on_the_results": {"notes": ["The remaining notes are on the crystal's structure and ground state.", "The magnetic order is undecided, since the lowest states are too close to rank with confidence.", "Its Ce comes out tetravalent, with no moment, which is doubtful in a compound without N, O, F or Cl: in our tests Ce was trivalent in all 30 such compounds that had a gap and a measured structure, though most of their formulas ask for that. So the real crystal, if it exists, may have moments on Ce, and then a narrower gap or none, whatever the method's usual error."]}, "run_times": {"this_property": ["Our DFT code, r²SCAN+rVV10 single point with Bader charges (24 atoms, 72 k-points, spin-polarised): 14 min on 16 vCPUs (Intel Xeon)."]}}